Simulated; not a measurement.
{"formula": "Y2Mg3Cu4", "space_group": "C2/m", "property": "plasma frequency and Fermi velocity", "method": {"name": "r²SCAN", "program": "The DFT code and BoltzTraP2 26.3.1", "known_error": "In our tests on 28 metals, its plasma frequencies missed the measured ones by 13% in the median and were mostly too high, most of all in the magnets Fe and FeSn, at 1.7 and 2.6 times the measured."}, "notes": ["BoltzTraP2 interpolated the bands from 2507 irreducible k-points. The sums over the Fermi surface are at 300 K, without spin–orbit coupling. The plasma frequency is Drude's, unscreened. All electrons are taken to have one mean free path λ, which isn't calculated. Correlations that make electrons heavier are left out."], "structure": {"cell": {"a": 14.992, "b": 4.362, "c": 5.352, "beta": 100.47}, "sites": [["Y", "4i", 0.334, 0, 0.9062], ["Mg", "2a", 0, 0, 0], ["Mg", "4i", 0.1079, 0, 0.5642], ["Cu", "4i", 0.2644, 0, 0.3802], ["Cu", "4i", 0.4979, 0, 0.281]], "relaxed_in": "r²SCAN", "starting_structure": "a calculated one from the Alexandria database"}, "values": {"plasma_frequency_eV": 3.99, "rms_fermi_velocity_1e5_m_per_s": 4.66, "resistivity_times_mean_free_path_1e-16_ohm_m2": 16.0, "lowest_plasma_frequency_eV": 3.46, "highest_plasma_frequency_eV": 4.69, "resistivity_times_mean_free_path_along_best_axis_1e-16_ohm_m2": 12.6, "resistivity_times_mean_free_path_along_worst_axis_1e-16_ohm_m2": 19.6}, "ground_state": {"method": "r²SCAN", "program": "dft", "energy_above_hull_meV_per_atom": 57, "magnetic_order": "none"}, "notes_on_the_results": {"notes": ["The plasma frequency is 4.69 eV along b, 3.73 at 19° from [10−1] and 3.46 at 32° from [101], with a root mean square of 3.99. On their own k-mesh, these sums have 0.54 states per eV and atom at the Fermi level.", "The resistivity times λ is 12.6 × 10⁻¹⁶ Ω m² along b, 17.7 at 16° from [10−1] and 19.6 at 35° from the normal to the ab plane, with a harmonic mean of 16.0."]}, "run_times": {"this_property": ["r²SCAN single point with band energies, 8 runs (9 atoms, 280 k-points): from 10 s (bands at 128 k-points) to 27 s (bands at 1,254 k-points) on 16 vCPUs (AMD EPYC), summing to 2.4 min.", "BoltzTraP2, band interpolation and Boltzmann transport, 4 runs (9 atoms, 6 bands): from 3 s (128 irreducible k-points) to 47 s (2,507 irreducible k-points) on 4 vCPUs (AMD EPYC), summing to 62 s.", "Together these used 43 vCPU-minutes."]}}